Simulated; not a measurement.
{"formula": "Cd2ZnSe2S", "space_group": "Cmc2_1", "property": "point defect", "of": {"defect": "In on Cd's site"}, "method": {"name": "r²SCAN+rVV10 supercell at one k-point, searched from several starting structures in PBEsol, corrected for its size, and set against HSE06's band edges", "program": "VASP 6.6.1, with our DFT code for the band edges and the permittivity, and pydefect 0.10.1 for the correction"}, "notes": ["Charges from +1 to −1 were calculated, in a supercell of 48 atoms whose images lie 9.8 Å apart. There, at one mean-value k-point, away from Γ, VASP relaxed eleven defect structures with PBEsol, and then, with r²SCAN+rVV10, the best at each charge that the defect held. A relaxation stops, often at its first step in the second functional, once it is predicted to gain under 4 meV more in the first or 8 meV in the second, and that gain is counted. One that runs out of steps may have up to 50 meV left. The size correction (after Kumagai and Oba) uses a static permittivity of 9.2 to 9.8 by axis.", "Only the nearest neighbours are listed, so longer bonds may be left out.", "The remaining notes are on the crystal's structure and ground state.", "The gap in r²SCAN+rVV10 is typically 20 to 30% too narrow, by our tests."], "values": {"host_band_gap_eV": 2.03, "stable_charges": [1, 0], "transition_levels": [{"charges": "+1/0", "above_valence_band_eV": 2.0, "below_conduction_band_eV": 0.02, "kind": "shallow donor"}], "formation_energy_with_fermi_level_at_valence_band_top_eV": {"+1": -1.26, "0": 0.74, "-1": 3.34}, "formation_energy_with_fermi_level_in_mid_gap_eV": -0.25, "growth_for_these_energies": {"favours_the_defect": "most", "chemical_potentials_from_elements_at_0_K_eV": {"In": 0.0, "Cd": -0.14}, "in_equilibrium_with": ["the phases into which the crystal would decompose, in its place", "solid CdSe from the Materials Project", "solid InSe from the Materials Project"]}}, "structure": {"cell": {"a": 12.505, "b": 7.166, "c": 6.708}, "sites": [["Cd", "8b", 0.1588, 0.1754, 0], ["Zn", "4a", 0, 0.3515, 0.4833], ["Se", "8b", 0.1557, 0.1793, 0.6059], ["S", "4a", 0, 0.3563, 0.1348]], "relaxed_in": "r²SCAN+rVV10", "starting_structure": "a calculated one from the Alexandria database"}, "ground_state": {"method": "r²SCAN+rVV10", "program": "our DFT code", "energy_above_hull_meV_per_atom": 22, "magnetic_order": "none"}, "notes_on_the_results": {"notes": ["Aligned by the mean electrostatic potential, HSE06's valence-band top lies 0.32 eV below r²SCAN+rVV10's, and its conduction-band bottom 0.25 eV above r²SCAN+rVV10's, whose gap is 1.46 eV with the supercell's settings. Unless it is said below, a deep level stays put while those edges move, so its depth changes by that edge's shift.", "The level (+1/0) is shallow: no deeper state of its electron was found by a search that began in PBEsol, and a hydrogen-like model with a calculated band mass of 0.14 free-electron masses binds it by roughly 0.021 eV. No negative state was found to be stable in the gap (though the crossing (+1/−1) lies only 0.27 eV inside the conduction band).", "At a charge of +1, it has 1 S at 2.49 Å and 3 Se at 2.58 Å, where Cd had 1 S at 2.54 Å and 3 Se at 2.64 Å.", "At a charge of −1 it or the atoms near it can rearrange, but the best such structure that was found misses being stable by 0.57 eV where it comes nearest: it has 1 S at 2.82 Å and 3 Se at 2.91 to 3.07 Å, where Cd had 1 S at 2.54 Å and 3 Se at 2.64 Å, and lies 0.6 Å off the site, and one Se atom has moved 0.9 Å away from the defect's site.", "These energies put the crystal 22 meV per atom above its competing phases of other formulas, which is within the functional's error, so it is taken as level with them, which narrows the chemical potentials' range or fixes them.", "With the Fermi level less than 1.26 eV above the valence-band top its energy is below zero, so it would form until it had pushed the Fermi level back."], "on_the_method": {"known_error": "Twenty donors' levels were 0.15 eV from measured ones on average, but the seven deeper than 0.1 eV were 0.4 off and the worst 1.4; formation energies were 0.5 eV off for Schottky and Frenkel pairs, nearly all in halides, and a like calculation of neutral oxygen vacancies was 0.8 eV off."}}, "run_times": {"this_property": ["Our DFT code, r²SCAN single point, 2 runs (12 atoms): 9 s (36 k-points) and 20 s (128 k-points) on 4 vCPUs (AMD EPYC).", "Our DFT code, r²SCAN single point with band energies, 3 runs (12 atoms, 36 k-points): from 10 s (bands at 4 k-points) to 27 s (bands at 57 k-points) on 4 vCPUs (AMD EPYC), summing to 47 s.", "Our DFT code, HSE06 single point (12 atoms, 36 k-points): 69 s on 16 vCPUs (AMD EPYC).", "Our DFT code, r²SCAN single point with band energies (12 atoms, 64 k-points, bands at 4 k-points): 20 s on 4 vCPUs (AMD EPYC).", "Our DFT code, r²SCAN DFPT Γ-point phonons, permittivity and Born charges with their ground state (12 atoms, 72 k-points, 6×6×6 k-mesh for the density and further k-points of its own for the field's response): 2.7 min on 16 vCPUs (AMD EPYC).", "pydefect, finite-size charge corrections, 16 runs: 2 to 4 s each on 4 vCPUs, summing to 39 s.", "Its runs, timed or not, include those on the perfect crystal, and any on an element, but not those behind its hull of competing phases."]}}